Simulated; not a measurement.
{"formula": "PbUO2(SeO3)2", "space_group": "Pmc2_1", "property": "point defect", "of": {"defect": "interstitial Pb"}, "method": {"name": "HSE06 supercell at one k-point, with the atoms held where r²SCAN left them after a search in PBEsol, and corrected for its size", "program": "VASP 6.6.1, with our DFT code for the band gap and the permittivities, and pydefect 0.10.1 for the correction"}, "notes": ["Charges from +4 to 0 were calculated, in a supercell of 96 atoms whose images lie 11.8 Å apart. There, at one mean-value k-point, away from Γ, VASP relaxed eleven defect structures with PBEsol, and then, with r²SCAN, the best at each charge that the defect held. A relaxation stops, often at its first step in the second functional, once it is predicted to gain under 4 meV more in the first or 8 meV in the second, and that gain is counted. One that runs out of steps may have up to 50 meV left. The size correction (after Kumagai and Oba) uses a static permittivity of 8.1 to 18.6 by axis.", "Only its likeliest places were calculated, so a lower one may have been missed. Only the nearest neighbours are listed, so longer bonds may be left out.", "In such a compound of Pb, HSE06's gap may be too wide as well as too narrow, and the levels' depths err with it.", "The remaining notes are on the crystal's structure and ground state.", "Where empty 5f levels set the gap, that in r²SCAN can be far narrower than a hybrid functional's, and we haven't tested it against measurement.", "With spin–orbit coupling a gap in r²SCAN is usually too narrow, so it needn't be nearer the real one than the gap without."], "caution": "The crystal's structure or ground state is in some doubt; see the notes after the results.", "values": {"host_band_gap_eV": 3.55, "stable_charges": null, "transition_levels": [{"charges": "+4/+2", "above_valence_band_eV": null, "below_conduction_band_eV": null}, {"charges": "+2/+1", "above_valence_band_eV": null, "below_conduction_band_eV": null}, {"charges": "+1/0", "above_valence_band_eV": null, "below_conduction_band_eV": null}]}, "structure": {"cell": {"a": 11.955, "b": 5.922, "c": 11.464}, "sites": [["Pb", "2a", 0, 0.0082, 0], ["Pb", "2b", 0.5, 0.4377, 0.2003], ["U", "4c", 0.2481, 0.5039, 0.4454], ["Se", "2a", 0, 0.3531, 0.2516], ["Se", "2b", 0.5, 0.1043, 0.9326], ["Se", "4c", 0.2677, 0.1391, 0.669], ["O", "2a", 0, 0.0893, 0.1995], ["O", "2b", 0.5, 0.1993, 0.7948], ["O", "4c", 0.1073, 0.3318, 0.3503], ["O", "4c", 0.1529, 0.3249, 0.0313], ["O", "4c", 0.1652, 0.1975, 0.5692], ["O", "4c", 0.2197, 0.2508, 0.7951], ["O", "4c", 0.3463, 0.3406, 0.3589], ["O", "4c", 0.3518, 0.3509, 0.6135], ["O", "4c", 0.3902, 0.245, 0.9969]], "relaxed_in": "r²SCAN", "starting_structure": "a measured one from the Crystallography Open Database"}, "ground_state": {"method": "r²SCAN", "program": "our DFT code", "energy_above_hull_meV_per_atom": 0, "magnetic_order": "none"}, "notes_on_the_results": {"notes": ["VASP then ran HSE06 on three of the defect's structures and on the perfect cell, with the atoms held. Those are the states that were stable in r²SCAN or might become so, and the hybrid hasn't tested any other charge. The valence-band top is the perfect cell's highest level, moved by r²SCAN's step from its k-point to the true top, and the gap of 3.5 eV is HSE06's by our DFT code. These values leave out spin–orbit coupling, which narrows the ground state's gap by 0.19 eV.", "The study in r²SCAN has these doubts. At a charge of +4, but for the move of the valence-band top to HSE06's, holes are bound hardly more deeply than in the perfect crystal, if at all, and may lie on the host. So that charge isn't counted. Whether a charge more positive than +2 is stable isn't known, since that turns on an energy that this method can't give. Whether a charge more negative than +1 is stable isn't known, since that turns on an energy that this method can't give. The hybrid ran only on its structures, so a level beside a charge of +4 isn't settled here either.", "As the Fermi level rises through the gap, the defect's charge seems to go from +4 to +2, then +1, then 0. (+4/+2) isn't settled, and came out 0.18 eV above the valence-band top and 3.37 eV below the conduction-band bottom. It takes more than one electron at once (negative U), and there the charge +3 lies 0.31 eV higher. (+2/+1) isn't settled: at a charge of +1, its electron might trap itself in so polar a crystal, and no distortion that would trap it was calculated. (+1/0) isn't settled: at a charge of +1, its electron might trap itself in so polar a crystal, and no distortion that would trap it was calculated. It isn't known whether the defect can turn negative.", "Counting from the valence-band top, the study from r²SCAN's energies, in the same gap, has (+4/+2) at 0.28 eV; (+2/+1) not settled; (+1/0) not settled. Not all of that study's levels are settled.", "At a charge of +2, it has 5 O at 2.26 to 2.72 Å. At a charge of +4, it has 5 O at 2.27 to 2.77 Å, and one O atom has moved 1.0 Å away from it.", "At a charge of +4 at least one starting structure didn't settle, or rearranged the whole cell, and is left out. Much of the conduction-band bottom lies on U, whose 5f levels r²SCAN misplaces, so the defect's levels are less sure than usual. That near the valence-band top, and at so high a charge, (+4/+2) may not lie in the gap at all, given the error of the correction for the cell's size.", "The remaining notes are on the crystal's structure and ground state.", "The ground state's band edges weren't searched for again with spin–orbit coupling, so its gap with that may be too wide."], "on_the_method": {"known_error": "This sort of defect wasn't checked systematically, but donors' levels deeper than 0.1 eV were 0.3 eV from measured ones on average, and anion vacancies' 0.5 eV."}}, "run_times": {"this_property": ["Our DFT code, r²SCAN single point (48 atoms, 12 k-points): 48 s on 4 vCPUs (AMD EPYC).", "Our DFT code, HSE06 single point (48 atoms, 8 k-points): 4.3 min on 32 vCPUs (AMD EPYC).", "Our DFT code, r²SCAN single point with band energies (48 atoms, 45 k-points, bands at 4 k-points): 28 s on 16 vCPUs (AMD EPYC).", "Our DFT code, r²SCAN DFPT Γ-point phonons, permittivity and Born charges with their ground state (48 atoms, 24 k-points, 96-point k-mesh for the field's response in a reduced basis): 5.6 h on 16 vCPUs (AMD EPYC).", "pydefect, finite-size charge corrections, 23 runs: 2 to 8 s each on 4 vCPUs, summing to 76 s.", "Its runs, timed or not, include those on the perfect crystal, and the semilocal search for the defect's structures."]}}